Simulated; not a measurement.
{"formula": "OsBr4", "space_group": "Pbca", "property": "altermagnetism and spin splitting", "method": {"name": "r²SCAN+rVV10", "program": "dft", "known_error": "Its classing of a given order agreed with a second analysis for all 137 antiferromagnets in our tests, and r²SCAN overstated the largest splitting by 40% in the one metal that we set against photoemission (Yang et al., arXiv:2405.12575)."}, "notes": ["These values belong to the calculated collinear order, which may well not be the real one, and another order would have others.", "The remaining notes are on the crystal's structure and ground state.", "A real form can lie above another if it is made at high pressure or temperature. DFT can also misrank two forms, as r²SCAN puts rutile above anatase, and hcp Co above bcc.", "The ground state's band edges weren't searched for again with spin–orbit coupling, so its gap with that may be too wide. The ground state's two gaps alone don't show whether spin–orbit coupling has inverted the bands.", "Without a U, the gap in r²SCAN+rVV10 of a compound with moments on an open d shell can be several times too narrow.", "The magnetic orders were compared without spin–orbit coupling, which is strong on Os, and can change which is lowest.", "r²SCAN+rVV10 can choose the wrong magnetic order, or give one to a crystal that really has none."], "caution": "The crystal's structure or ground state is in some doubt; see the notes after the results.", "structure": {"cell": {"a": 6.308, "b": 12.013, "c": 14.589}, "sites": [["Os", "8c", 0.0887, 0.1318, 0.1819], ["Br", "8c", 0.0583, 0.7539, 0.4294], ["Br", "8c", 0.0749, 0.7447, 0.1889], ["Br", "8c", 0.2364, 0.5146, 0.3096], ["Br", "8c", 0.2457, 0.0075, 0.0693]], "relaxed_in": "r²SCAN+rVV10", "starting_structure": "a calculated one from the Materials Project"}, "values": {"is_altermagnet": true, "largest_spin_moment_within_a_sphere_μB": 1.07, "wave_type": "d", "mean_splitting_in_the_top_1_eV_of_filled_states_eV": 0.007, "mean_splitting_in_the_bottom_1_eV_of_empty_states_eV": 0.005, "largest_splitting_in_those_filled_states_eV": 0.087, "is_clearly_below_other_sorts_of_order": false, "best_other_order_less_best_altermagnet_meV_per_magnetic_atom": 0.7}, "ground_state": {"method": "r²SCAN+rVV10", "program": "dft", "energy_above_hull_meV_per_atom": 32, "magnetic_order": "antiferromagnetic"}, "notes_on_the_results": {"notes": ["In the calculated order, spins are parallel out to 6.31 Å, and opposed in all of the Os–Os pairs at 6.34 Å and in all at 6.42 Å. The real crystal's pattern can be another.", "It is an altermagnet, of d-wave type. No translation or inversion takes one spin's atoms to the other's, but a twofold screw rotation does. So the two spins' bands are split, with a sign that changes across two surfaces through Γ. Of the orders that were searched, the best that isn't an altermagnet lies within 1 meV per Os of it, which is too close to rank. That compares the best order of each sort on the structure and k-points of the search's rougher runs, and so leaves out what each gains by relaxing. The two oppose about the same shares of the near pairs of spins, so a list of orders by those shares may show them as one. An order that alternates from cell to cell is no altermagnet. For each of the 7 distinct ways to double the cell, the one that is most like this order was also run, with no atom moved from this order's own relaxed structure. The lowest of those, which alternates across the (001) planes, lies 1.1 meV per Os higher. The energy that is given for the best other order counts the lowest of the doubled cells too.", "The splittings leave out spin–orbit coupling, and are between each band and the same band of the other spin at its k-point. A mean splitting is over a mesh of 251 k-points that is skewed to keep off the planes where symmetry allows no splitting. The largest splitting found in the top 1 eV of the filled states is 0.087 eV, between −1.08 and −0.99 eV from the valence top, at a point near k = (0.33, 0.28, 0.37). Bands are paired in order of energy, which understates a splitting where they cross. Here k is in the reciprocal axes of the conventional cell. Spin–orbit coupling can quench or turn the moments of Os, so the real order is unsure.", "The remaining notes are on the crystal's structure and ground state.", "The crystal lies 32 meV per atom above another structure of this formula, one built by analogy with a form of OsCl₄, in space group Cmmm.", "By the formula's charges, its Os has four 5d electrons, and in an octahedron spin–orbit coupling usually leaves such an ion with no moment (J = 0). So the real crystal may well have no moments on Os, and no order of them. In our tests K₂OsBr₆ and Ba₂YIrO₆ kept their moments even with the coupling, though both are really non-magnetic (Warzanowski et al., doi:10.1103/PhysRevB.108.125120, 2023; and Hammerath et al., arXiv:1707.06027, 2017)."]}, "run_times": {"this_property": ["r²SCAN+rVV10 single point with band energies (40 atoms, 40 k-points, bands at 125 k-points, spin-polarised): 2.9 min on 16 vCPUs (AMD EPYC).", "r²SCAN+rVV10 single point, 8 runs (spin-polarised): from 50 s to 4.2 min (both of those: 80 atoms, 24 k-points) on 16 vCPUs (AMD EPYC), summing to 17 min.", "Together these used 5.3 vCPU-hours."]}}